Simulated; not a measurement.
{"formula": "HfO2", "space_group": "Pbca", "property": "barrier to an ion's migration", "of": {"ion": "O", "charge": -2, "mechanism": "vacancy", "path": "the easiest"}, "method": {"name": "HSE06 in a supercell, on paths from nudged elastic bands in the learned potential PET-MAD", "program": "The DFT code, with UPET 0.3.1 and ASE 3.30 for the paths", "known_error": "In our tests on 21 barriers of charged defects in insulators, nearly all of them vacancies, HSE06 missed the measured one by 0.16 eV on average and was too low in 17, where r²SCAN missed by 0.13 eV."}, "notes": ["The barrier is the least energy, above the lowest form of one isolated vacancy, at which the hops that were found join into an endless path. The energy to make the vacancy, its binding to other defects, and zero-point motion are left out.", "The supercell has 96 atoms and repeats every 10.5 Å, with the crystal's lattice held. The vacancy is made by removing O²⁻, against a uniform background charge, so no polaron goes with it. The lattice is r²SCAN's, and HSE06's own could give another barrier. The potential has no notion of charge, so its own energies may be those of another charge.", "The potential's own values and the size corrections come from structures that the learned potential PET-MAD relaxed and DFT didn't. The potential was trained on r²SCAN, and has no notion of charge.", "Each energy has its own size correction, for the strain between the defect and its periodic copies, which the potential finds in a cell of 288 atoms. By a sum over point charges, the charge's interaction with its copies makes the barrier too high by about 0.5 eV divided by the static permittivity, which wasn't calculated.", "HSE06 samples the supercell's whole zone with one special k-point.", "An element's sites are numbered in the order in which the structure lists them.", "Fixed settings of the search for hops, unless a run says otherwise: BFGS relaxes the defect's forms to 0.015 eV/Å or for 150 steps, whichever comes first. A band starts with 5 to 9 images between its ends, and has springs of 1 eV/Å² and the improved tangent. FIRE moves it to 0.3 eV/Å or for 25 steps, and then, with its top image climbing and looser limits for the others, to 0.04 eV/Å or for 80 steps. A band that passes a resting place is split there. A top image that hasn't settled is then moved on its own, by BFGS. A hop is given up if its ends relax to other places, if over 0.12 eV/Å is left on its top image, or if an atom jumps over 2.2 Å between images. In a larger cell BFGS relaxes each form and saddle to 0.01 eV/Å or for 110 steps, with a saddle kept from moving along its band. Any band still running 120 minutes into the search is stopped, and so is any relaxation at 180 minutes.", "Fixed settings of DFT's correction of a hop: it takes up to 10 quasi-Newton steps, which start from the potential's force constants and move no atom over 0.2 Å. They end once the next is predicted to change the energy by under 0.02 eV, or 0.06 after the last that is allowed, and that change is added. A saddle whose first forces reach 0.15 eV/Å (rms) is also tested by a step off it, if any step is left. HSE06 takes its own such steps after the semilocal functional's, from that one's geometry and force constants wherever it has settled the cell.", "The values leave out spin–orbit coupling.", "The remaining notes are on the crystal's structure and ground state.", "The measured crystal that matches it was made under high pressure, and may be only metastable at normal pressure.", "A real form can lie above another if it is made at high pressure or temperature. DFT can also misrank two forms, as r²SCAN puts rutile above anatase, and hcp Co above bcc.", "The gap in r²SCAN is typically 20 to 30% too narrow, by our tests."], "caution": "Some of these results are doubtful; see the notes after them.", "structure": {"cell": {"a": 5.063, "b": 10.012, "c": 5.23}, "sites": [["Hf", "8c", 0.2453, 0.1155, 0.0351], ["O", "8c", 0.0023, 0.0229, 0.7385], ["O", "8c", 0.1275, 0.7102, 0.3742]], "relaxed_in": "r²SCAN", "starting_structure": "a measured one from the Crystallography Open Database"}, "values": {"barrier_eV": 0.54, "path_crosses_the_crystal": "in the bc plane", "hops_calculated_in_DFT": [{"between": "O2 and O2", "length_Å": 2.73, "direction": "in the bc plane", "saddle_above_the_lowest_form_eV": 0.54}, {"between": "O2 and O2", "length_Å": 2.85, "direction": "along ⟨201⟩", "saddle_above_the_lowest_form_eV": 0.67}], "energy_above_the_lowest_form_eV": {"O1": 0.0, "O2": 0.04}, "neighbours_of_the_moving_ion": {"at_the_limiting_saddle": "2 Hf at 1.96 to 2.13 Å and 3 O at 2.46 to 2.78 Å", "nearest_other_atom_there": "Hf at 2.78 Å", "nearest_Hf_there_had_they_not_moved": "1.76 to 2.21 Å", "nearest_Hf_when_it_is_on_its_lattice_site": "3 at 2.04 to 2.16 Å"}, "size_correction_in_the_barrier_eV": -0.07, "by_the_learned_potential_alone": {"barrier_eV": 0.58, "energies_along_the_limiting_hop_without_size_correction_eV": [0.0, 0.16, 0.4, 0.57, 0.64, 0.36, 0.0], "limiting_hop_bows_by_Å": 0.2}}, "ground_state": {"method": "r²SCAN", "program": "dft", "energy_above_hull_meV_per_atom": 15, "magnetic_order": "none"}, "notes_on_the_results": {"notes": ["As the potential relaxes it, without DFT, the vacancy is lowest at O1. It is as low at O2.", "The path that was followed crosses the crystal along c. With other hops, which only the potential followed here and puts no higher than the limiting one, a path crosses the crystal in the bc plane.", "For comparison, r²SCAN by the DFT code puts the limiting saddle 0.58 eV above the same form of the vacancy, with the same correction for the cell's size, where HSE06 has 0.54.", "On the vacancy and the saddle as r²SCAN had relaxed them, HSE06 found forces of 0.06 and 0.06 eV/Å (rms), so small that the gain from relaxing was only estimated.", "HSE06's barrier was sought only for the easiest path. In the semilocal functional, the easiest path takes 0.58 eV, and joining hops into one network in all three directions takes 0.64 eV, by a calculation that rests partly on structures which only the potential relaxed.", "In the supercell the potential has 0.64 eV for the saddle that limits its own easiest path, and on the same structures, with no atom moved, a second potential, PET-OMat, has 0.78 eV.", "The search follows a limited number of forms and hops, and can miss a lower path. Of 16 candidate hops, 9 were followed to a saddle.", "The remaining notes are on the crystal's structure and ground state.", "The crystal lies 15 meV per atom above another structure of this formula, a measured one (COD 1528988) in space group P2_1/c."]}, "run_times": {"this_property": ["HSE06 single point, 5 runs: from 11 s (24 atoms, 8 k-points) to 87 s (95 atoms, 1 k-point, charged cell) on 16 vCPUs (AMD EPYC), summing to 5.8 min.", "r²SCAN single point, 9 runs: from 8 s (24 atoms, 8 k-points) to 44 s (95 atoms, 1 k-point, charged cell) on 4 vCPUs (AMD EPYC), summing to 5.1 min.", "The learned potential PET-MAD, relaxations and nudged elastic bands for a vacancy's hops (95 atoms, at least 9 paths, minima and saddles relaxed again with 287 atoms): 7.5 min on 16 vCPUs (AMD EPYC).", "The learned potential PET-MAD, finite-difference Hessian to precondition DFT's steps, 4 runs (95 atoms): 1.8 to 2.1 min each on 4 vCPUs (AMD EPYC), summing to 7.8 min.", "Together these used 4.4 vCPU-hours."]}}